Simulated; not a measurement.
{"formula": "Y3Co4Ga4", "space_group": "I-43m", "property": "Bader charges", "method": {"name": "r²SCAN, with Bader's analysis of the density", "program": "our DFT code", "known_error": "In our tests on over 100 crystals, our DFT code's and VASP's mean charges of an element differed by 0.01 e in the median, and by about 0.3 e at most, in perchlorates, where our DFT code's match a calculation with all the electrons."}, "notes": ["A Bader charge is not an oxidation state: in a salt it's usually smaller, and in an alloy it also counts how the atoms share the space.", "Our own script averages the atoms' charges, and gives any maximum of the density on a bond between two like atoms of a non-metal or metalloid to those atoms.", "Electrons between the atoms, as in an electride, count as an atom's unless the density has a maximum there.", "The remaining notes are on the crystal's structure and ground state.", "r²SCAN puts the magnetic metals Cr, Fe and Co too low in energy beside many of their compounds, so one that has been made can seem unstable, most of all where that element is among its competing phases.", "r²SCAN can give a metal moments that are too large, or that the real one lacks, and can choose the wrong order."], "caution": "The crystal's structure or ground state is in some doubt; see the notes after the results.", "structure": {"cell": {"a": 7.276}, "sites": [["Y", "6b", 0, 0.5, 0.5], ["Co", "8c", 0.1203, 0.1203, 0.1203], ["Ga", "8c", 0.3021, 0.3021, 0.3021]], "relaxed_in": "r²SCAN", "starting_structure": "a calculated one from the Alexandria database"}, "values": {"mean_charges_e": {"Y": 1.6, "Co": -0.57, "Ga": -0.63}, "mean_basin_volumes_Å3": {"Y": 16.7, "Co": 15.0, "Ga": 20.6}}, "ground_state": {"method": "r²SCAN", "program": "our DFT code", "energy_above_hull_meV_per_atom": 78, "magnetic_order": "antiferromagnetic"}, "notes_on_the_results": {"notes": ["The remaining notes are on the crystal's structure and ground state.", "In its magnetic order, a distortion strains the crystal by up to 1.1% and shifts atoms by up to 0.04 Å, which is averaged out in the structure that is given."]}, "run_times": {"this_property": ["Our DFT code, r²SCAN single point with Bader charges (22 atoms, 256 k-points, spin-polarised): 2.0 min on 16 vCPUs (AMD EPYC)."]}}